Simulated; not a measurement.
{"formula": "Bi2O2Se", "space_group": "C2/c", "property": "point defect", "of": {"defect": "Bi vacancy"}, "method": {"name": "r²SCAN+rVV10 supercell at one k-point, searched from several starting structures in PBEsol, corrected for its size, and set against HSE06's band edges", "program": "VASP 6.6.1, with our DFT code for the band edges and the permittivity, and pydefect 0.10.1 for the correction"}, "notes": ["Charges from +3 to −3 were calculated, in a supercell of 50 atoms whose images lie 9.7 Å apart. There, at one mean-value k-point, away from Γ, VASP relaxed 46 defect structures with PBEsol, and then, with r²SCAN+rVV10, the best at each charge that the defect held. A relaxation stops, often at its first step in the second functional, once it is predicted to gain under 4 meV more in the first or 8 meV in the second, and that gain is counted. One that runs out of steps may have up to 50 meV left. The size correction (after Kumagai and Oba) uses a static permittivity of 26 to 99 by axis.", "The remaining notes are on the crystal's structure and ground state.", "Without spin–orbit coupling, the gap in r²SCAN+rVV10 of a compound of Pb, Bi or Po can be far wider than the real one, as it is in PbTe and Bi₂Te₃.", "With spin–orbit coupling a gap in r²SCAN+rVV10 is usually too narrow, so it needn't be nearer the real one than the gap without."], "caution": "Some of these results are doubtful; see the notes after them.", "structure": {"cell": {"a": 9.985, "b": 6.789, "c": 6.963, "beta": 123.51}, "sites": [["Bi", "8f", 0.1355, 0.1845, 0.1679], ["O", "8f", 0.1146, 0.0965, 0.4808], ["Se", "4e", 0, 0.576, 0.25]], "relaxed_in": "r²SCAN+rVV10", "starting_structure": "a calculated one from the Alexandria database"}, "values": {"stable_charges": null, "transition_levels": null, "formation_energy_with_fermi_level_at_valence_band_top_eV": null, "formation_energy_with_fermi_level_in_mid_gap_eV": null}, "ground_state": {"method": "r²SCAN+rVV10", "program": "our DFT code", "energy_above_hull_meV_per_atom": 127, "magnetic_order": "none"}, "notes_on_the_results": {"notes": ["The band edges are HSE06's, by our DFT code, 1.6 eV apart. Aligned by the mean electrostatic potential, HSE06's valence-band top lies 0.26 eV below r²SCAN+rVV10's, and its conduction-band bottom 0.09 eV above r²SCAN+rVV10's, whose gap is 1.26 eV with the supercell's settings. These values leave out spin–orbit coupling, which narrows the ground state's gap by 0.18 eV. Unless it is said below, a deep level stays put while those edges move, so its depth changes by that edge's shift.", "The defect's levels aren't settled, since at a charge of +3 the whole cell rearranged. Started from the same rearrangement, the perfect supercell gains nothing that matters in PBEsol, so the rearrangement is the defect's own, and reaches too far for this cell.", "The study goes on without counting those runs of the defect, so none of the numbers below is settled. As the Fermi level rises through the gap, the defect's charge goes from +3 to +1, then −1, then −3. (+3/+1) lies 0.59 eV above the valence-band top and 1.02 eV below the conduction-band bottom. It takes more than one electron at once (negative U), and there the charge +2 lies 0.15 eV higher. (+1/−1) lies 0.95 eV above the valence-band top and 0.66 eV below the conduction-band bottom. It takes more than one electron at once (negative U), and there the charge 0 lies 0.66 eV higher by a hydrogen-like estimate. (−1/−3) lies 1.13 eV above the valence-band top and 0.48 eV below the conduction-band bottom. It takes more than one electron at once (negative U), and there the charge −2 lies 0.36 eV higher.", "At a charge of −3, its 3 nearest O (at first 2.19 to 2.38 Å away) move about 0.2 Å outwards. At a charge of −1, one Se atom nearby moves 1.0 Å, and then has 1 Se at 2.41 Å and 1 Bi at 2.80 Å, while one other Se atom moves 0.5 Å towards the site. At a charge of +1, one Se atom nearby moves 2.6 Å, into the empty site, and then has 1 O at 1.81 Å and 1 Se at 2.36 Å. At a charge of +3, one Se atom nearby moves 3.6 Å, into the empty site, and then has 2 O at 1.72 to 1.80 Å and 1 Se at 2.36 Å.", "Formation energy, not settled: 1.32 eV with the Fermi level in mid-gap (−0.67 eV at the valence-band top and −0.15 eV at the conduction-band bottom), under the conditions of growth that favour the defect most, with a chemical potential, counted from the element at 0 K, of −0.95 eV for Bi, in equilibrium with solid Bi₂O₃ from the Materials Project, solid Bi₂OSe₂ from the Materials Project and solid Bi₂O₂(SeO₃) from the Materials Project. Under the conditions that favour it least, it costs 0.95 eV more. Where the energy is below zero, the defect would form until it had moved the Fermi level. These energies put the crystal 56 meV per atom above its competing phases of other formulas, so it is taken as level with them, which narrows the chemical potentials' range or fixes them.", "At a charge of −2 the defect can capture an electron from the conduction-band bottom, which frees 0.84 eV. Its luminescence isn't settled, since its levels aren't, so these numbers are only for information. The atoms then move, by 7.2 amu^½ Å in mass-weighted distance, and give 0.73 eV to phonons, so the emission peaks at 0.11 eV. Of that relaxation, 0.12 eV is the correction for the cell's size, mostly for the ions' polarisation beyond it. The motion and its forces are only those within the cell. By the forces that set off that motion, the phonons' mean energy is 20 meV, and so the Huang–Rhys factor is 36. That makes the band 0.28 eV wide at half its height in the cold, and 0.47 eV at 300 K. The two states' parabolas cross 0.00 eV up, which is the classical barrier to capture without light. Any error in HSE06's gap passes into these energies. This capture is at the level (−2/−3), 0.77 eV above the valence-band top and 0.84 eV below the conduction-band bottom. That isn't among the levels above, since the state at a charge of −2 misses being stable by 0.36 eV where it comes nearest. In that state, with one unpaired electron and 72% of the atoms' spin on two Se, its 3 nearest O (at first 2.19 to 2.38 Å away) move about 0.25 Å outwards.", "At a charge of +3, +1 and −1 at least one starting structure didn't settle, or rearranged the whole cell, and is left out. At a charge of −1 or above, the vacancy's holes can bond the anions around it in many ways. So further starting structures brought those anions together, or moved one towards the empty site. The most promising new structures, if any, were also relaxed in r²SCAN+rVV10, and count where it finds them clearly lower. A still lower one isn't ruled out.", "These further numbers aren't settled. Another state at a charge of +3 isn't counted, since the whole cell rearranged. If it is counted, then by r²SCAN+rVV10's own states, at +3, +2, +1, −1, −2 and −3, (+3/−1) lies 0.66 eV below the conduction-band bottom. The formation energy in mid-gap is then 1.01 eV, under the conditions of growth that favour the defect most.", "At a charge of +3 it has in effect become Se on Bi's site beside a vacancy of Se. No barrier to that change was calculated, so a plain vacancy may persist, with other levels. Only the nearest neighbours are listed, so longer bonds may be left out.", "The remaining notes are on the crystal's structure and ground state.", "The crystal lies 127 meV per atom above another structure of this formula, one from the Materials Project in space group I4/mmm."], "on_the_method": {"known_error": "This sort of defect wasn't checked systematically, but donors' levels deeper than 0.1 eV were 0.4 eV from measured ones on average, and anion vacancies' 0.6 eV; formation energies were 0.5 eV off for Schottky and Frenkel pairs, nearly all in halides, and a like calculation of neutral oxygen vacancies was 0.8 eV off."}}, "run_times": {"this_property": ["Our DFT code, r²SCAN single point, 2 runs (10 atoms): 6 s (48 k-points) and 16 s (6×6×6 k-mesh) on 4 vCPUs (AMD EPYC).", "Our DFT code, r²SCAN single point with band energies, 3 runs (10 atoms, 48 k-points): from 7 s (bands at 48 k-points) to 12 s (bands at 98 k-points) on 4 vCPUs (AMD EPYC), summing to 26 s.", "Our DFT code, HSE06 single point with band energies (10 atoms, 80 k-points, bands at 8 k-points): 2.4 min on 16 vCPUs (AMD EPYC).", "Our DFT code, r²SCAN single point with band energies (10 atoms, 100 k-points, bands at 4 k-points): 19 s on 4 vCPUs (AMD EPYC).", "Our DFT code, r²SCAN DFPT Γ-point phonons, permittivity and Born charges with their ground state (10 atoms, 80 k-points, further k-points of its own for the field's response): 72 s on 16 vCPUs (AMD EPYC).", "pydefect, finite-size charge corrections, 54 runs: 2 to 4 s each on 4 vCPUs, summing to 2.2 min.", "Its runs, timed or not, include those on the perfect crystal, and any on an element, but not those behind its hull of competing phases."]}}